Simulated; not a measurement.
{"formula": "Ca2ZrTiGe2O10", "space_group": "P-1", "property": "large polarons", "method": {"name": "r²SCAN, by Fröhlich's model and Feynman's solution of it, from the band masses, the Born charges and the vibrations at Γ", "program": "dft", "known_error": "In our tests on six simple semiconductors and halides, the electrons' coupling lay within 20% of the value that follows from measurements in five (listed by Devreese, arXiv:cond-mat/0004497) and was half of it in CuCl (whose measured phonon we took from memory), and holes, edges of d or f bands and compounds of Pb, Bi or Po weren't tested."}, "notes": ["Masses are in electron masses, at the polar phonons' energy from each band edge, and α is the Fröhlich coupling. The model leaves out short-range forces, which can trap a carrier whatever its α.", "Here k is in the reciprocal vectors of the cell that is given.", "The remaining notes are on the crystal's structure and ground state.", "In a wide-gap oxide of Ti, V, Nb, Ta, Mo or W, the gap in r²SCAN is typically 0 to 15% below the measured edge of absorption, by our tests."], "values": {"electron_frohlich_coupling": null, "electron_polaron_binding_meV": null, "electron_polaron_mass_m_e": null, "hole_frohlich_coupling": 4.79, "hole_polaron_binding_meV": 382, "hole_polaron_mass_m_e": null, "mean_longitudinal_polar_phonon_meV": 74}, "structure": {"cell": {"a": 5.479, "b": 5.728, "c": 7.316, "alpha": 104.93, "beta": 101.63, "gamma": 107.1}, "sites": [["Ca", "2i", 0.3356, 0.6772, 0.7063], ["Zr", "1a", 0, 0, 0], ["Ti", "1b", 0, 0, 0.5], ["Ge", "2i", 0.3248, 0.6865, 0.2538], ["O", "2i", 0.0921, 0.9405, 0.7389], ["O", "2i", 0.0769, 0.6773, 0.3764], ["O", "2i", 0.2855, 0.3766, 0.1091], ["O", "2i", 0.3187, 0.8858, 0.1101], ["O", "2i", 0.3821, 0.2315, 0.55]], "relaxed_in": "r²SCAN", "starting_structure": "a calculated one from the Materials Project"}, "ground_state": {"method": "r²SCAN", "program": "dft", "energy_above_hull_meV_per_atom": 5, "magnetic_order": "none"}, "notes_on_the_results": {"notes": ["ε∞ is 3.94 and ε₀ is 21.0, and 1/ε∞ − 1/ε₀, as a mean over directions, is 0.205. The longitudinal polar modes that screen most lie between 41 and 106 meV.", "Electrons, at Γ: the conductivity mass is 4.6, and α uses ⟨√m⟩² = 4.3. Summed over the polar modes, α is 5.87, and with a mean phonon of 74 meV the length √(ħ/2mω) is 3.5 Å. The polaron is bound by 486 meV, and its mass is 51. With the band's anisotropy, the coupling adds to the polaron's mass, to first order, as α = 8.15 would in a round band. By direction and band, the masses run from about 1.4 to 17 or more, so one mass stands for them only roughly. The polaron's binding and mass are unsure, since so strongly coupled a carrier may well trap itself and hop, which a large polaron's model doesn't describe. Many carriers would lie further from the edge than the band was followed, so the conductivity mass and the polaron's mass are rough. None of these numbers for the electrons counts as a value, since in r²SCAN another valley at a point near k = (0, 0.5, 0), or a flat stretch of the band, lies within 0.05 eV of their edge, and the model leaves that out.", "Holes, at a point near k = (0.14, 0.31, −0.42): the conductivity mass is 3.0, and α uses ⟨√m⟩² = 2.9. Summed over the polar modes, α is 4.79, and with a mean phonon of 74 meV the length √(ħ/2mω) is 4.2 Å. The polaron is bound by 382 meV, and its mass is 12. With the band's anisotropy, the coupling adds to the polaron's mass, to first order, as α = 5.44 would in a round band. By direction and band, the masses run from about 1.4 to 8.3 or more, so one mass stands for them only roughly. So heavy a carrier, with so short a length, may really be a small polaron, which this model doesn't describe. The band is no ellipsoid, and by a rough estimate its warping could change the polaron's mass by over a fifth. So the polaron's mass counts as no value.", "Each band within 0.12 eV of an edge is calculated out to 0.4 Å⁻¹ from it, and interpolated smoothly between the calculated directions. The conductivity mass is from the carriers' mean squared speed in those bands, by Boltzmann's weights. Their kT is set to two fifths of the phonons' energy, so that a parabolic band's current would be carried at that energy.", "For the coupling and the range of masses, a band is taken as a parabola in each direction, which understates α and the polaron's mass where it flattens further out. Where it doesn't reach the phonons' energy, the parabola is fitted where it comes nearest to that, and is rough. In the coupling, a split-off band counts by its Boltzmann factor at 300 K, or is left out if it's over 0.04 eV away and flat in some direction. A polaron's mass is the conductivity mass times the factor that Feynman's whole solution gives for the ellipsoid that best fits its band."]}, "run_times": {"this_property": ["r²SCAN DFPT Γ-point phonons, permittivity and Born charges with their ground state (16 atoms, 60 k-points, further k-points of its own for the field's response): 52 s on 16 vCPUs (AMD EPYC).", "r²SCAN single point with band energies, 3 runs (16 atoms, 60 k-points): from 6 s (bands at 30 k-points) to 15 s (bands at 393 k-points) on 16 vCPUs (AMD EPYC), summing to 33 s.", "r²SCAN single point with band energies, 4 runs (16 atoms, 60 k-points): from 13 s (bands at 1 k-point) to 19 s (bands at 22 k-points) on 4 vCPUs (AMD EPYC), summing to 63 s.", "r²SCAN single point with band energies (16 atoms, 60 k-points, bands at 29 k-points): 26 s on 4 vCPUs (Intel Xeon).", "Together these used 29 vCPU-minutes."]}}